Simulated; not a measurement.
{"formula": "NiSbS", "space_group": "P2_13", "property": "surface energy and work function", "of": {"face": "(1 1 0)", "termination": "S, with Ni at 0.96 Å beneath it as cut"}, "method": {"name": "r²SCAN on a slab", "program": "dft", "known_error": "In our r²SCAN tests, work functions were 0.2 eV too low on average and up to 0.7 (37 faces of 16 crystals), and five elements' mean surface energies within 21% of measurement; compounds' are untested."}, "notes": ["The slab has no spin, so any moment that Ni would take up at the face is left out.", "The surface stress is rough: in our test on one face of a metal, it went from 0.8 to 1.9 N/m with the mesh and the thickness.", "The cut isn't flat, but goes round some atoms.", "The cut breaks 8.0 Ni–S (2.38 Å), 4.0 Ni–Sb (2.55 Å) and 4.0 Sb–S (2.53 Å) bonds per nm², for the two new faces together.", "The slab is bare and stoichiometric. A learned potential (PET-OMat) chose its cut and starting positions, from which r²SCAN relaxed it. A reconstruction may have been missed, and no other thickness was tried.", "The values leave out spin–orbit coupling."], "structure": {"cell": {"a": 5.933}, "sites": [["Ni", "4a", 0.2669, 0.2669, 0.2669], ["Sb", "4a", 0.6227, 0.6227, 0.6227], ["S", "4a", 0.869, 0.869, 0.869]], "relaxed_in": "r²SCAN", "starting_structure": "a measured one from the Crystallography Open Database", "slab": {"atoms": 36, "thickness_A": 12.6, "surface_cell": {"a": 5.93, "b": 8.39, "gamma": 90.0}}}, "values": {"surface_energy_J_per_m2": 0.74, "work_function_eV": 5.06, "tensile_surface_stress_averaged_over_directions_N_per_m": 1.7, "outer_atoms_move_out_from_slab_middle_A": {"S": -0.29}}, "ground_state": {"method": "r²SCAN", "program": "dft", "energy_above_hull_meV_per_atom": 0, "magnetic_order": "none"}, "run_times": {"this_property": ["The learned potential PET-OMat, first guess at the structure, which DFT may not use (12 atoms): 12 s on 4 vCPUs (AMD EPYC).", "The learned potential PET-OMat, screening and relaxations of candidate slabs, 3 runs (at most 112 atoms): from 75 s (1 face) to 4.5 min (7 faces) on 16 vCPUs (AMD EPYC), summing to 7.2 min.", "r²SCAN relaxation in a fixed cell, 4 runs (cell with vacuum): from 38 s (24 atoms, 49 k-points, 5 steps) to 99 s (48 atoms, 21 k-points, 6 steps) on 16 vCPUs (AMD EPYC), summing to 4.8 min.", "r²SCAN single point, 7 runs: from 27 s (12 atoms, 1,100 k-points) to 87 s (48 atoms, 50 k-points, cell with vacuum) on 16 vCPUs (AMD EPYC), summing to 6.6 min.", "Together these used 5.0 vCPU-hours.", "These runs were for 4 cuts of its faces together."]}}